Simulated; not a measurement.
{"formula": "CsMo2O3(PO4)2", "space_group": "P2_1/c", "property": "a calculation that gave no result", "of": {"calculation": "magnetocrystalline anisotropy", "settings": {"functional": "r2SCAN", "self-consistent": false}}, "method": {"name": "magnetocrystalline anisotropy, for the crystal as relaxed in r²SCAN+U (U = 2.7 eV on Mo)", "program": "dft"}, "notes": ["The remaining notes are on the crystal's structure and ground state.", "The gap in r²SCAN+U may be too narrow, but a U on Mo or W can also open a gap in a crystal that is really a metal.", "r²SCAN+U can choose the wrong magnetic order, or give one to a crystal that really has none.", "A U can give moments to a compound with one d electron that really has none, as it does the metal SrVO₃, and VO₂, whose ions really pair."], "structure": {"cell": {"a": 10.187, "b": 8.762, "c": 11.586, "beta": 104.15}, "sites": [["Cs", "4e", 0.0933, 0.232, 0.0726], ["Mo", "4e", 0.1977, 0.728, 0.2249], ["Mo", "4e", 0.382, 0.2424, 0.8867], ["P", "4e", 0.2954, 0.5844, 0.9888], ["P", "4e", 0.4781, 0.0788, 0.1655], ["O", "4e", 0.0504, 0.6381, 0.2258], ["O", "4e", 0.1594, 0.6138, 0.6381], ["O", "4e", 0.2086, 0.6718, 0.8797], ["O", "4e", 0.2174, 0.5972, 0.0874], ["O", "4e", 0.2346, 0.1566, 0.8214], ["O", "4e", 0.2948, 0.0855, 0.4602], ["O", "4e", 0.384, 0.6606, 0.2991], ["O", "4e", 0.3891, 0.1199, 0.25], ["O", "4e", 0.403, 0.124, 0.0401], ["O", "4e", 0.4347, 0.6525, 0.026], ["O", "4e", 0.4997, 0.5941, 0.6745]], "relaxed_in": "r²SCAN+U (U = 2.7 eV on Mo)", "starting_structure": "a measured one from the Crystallography Open Database"}, "ground_state": {"method": "r²SCAN+U", "program": "dft", "energy_above_hull_meV_per_atom": 0, "magnetic_order": "antiferromagnetic"}, "notes_on_the_results": {"notes": ["The anisotropy is not settled, since second variation couldn't be solved, and self-consistent runs alone aren't made for an order of so low a symmetry. The finest k-mesh has 12 points, with a smearing of 0.05 eV."]}, "run_times": {"this_calculation": ["r²SCAN single point with force-theorem magnetic anisotropy, stopped by an error (64 atoms, 12 k-points, spin-polarised): 7.4 min on 16 vCPUs (AMD EPYC).", "r²SCAN single point (64 atoms, 12 k-points, spin-polarised): 2.0 min on 16 vCPUs (AMD EPYC).", "pymatgen, Ewald sums of magnetic dipoles: 1 s on 4 vCPUs (AMD EPYC).", "Together these used 2.5 vCPU-hours."]}}